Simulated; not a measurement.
{"fragment": "Al(dmap)", "formula": "AlC5H12NO", "abbreviations": {"dmap": "1-dimethylamino-2-propoxide, C5H12NO"}, "face": "Ni(111)", "about": "Part of a network of reactions for the thermal atomic layer deposition of Ni on itself. The slab was cut from the crystal at rev-vdW-DF2's lattice (a = 3.497 Å), and is 6.1 Å thick, with its lowest 50% of atoms held. It's a magnet in rev-vdW-DF2, with up to 0.7 μB on an atom, and the learned potentials that proposed its structures take no spin. In rev-vdW-DF2's tests of this slab with Cl, CO and an adatom, a finer k-mesh than the energies' moved an energy of adsorption by up to 0.01 eV (0.8%), a wider cell (where the site was the same) by 0.007 eV (0.4%), and more held layers by 0.01 eV (0.6%), where the percentages are of those energies' mean size. r²SCAN+rVV10 makes the clean slab a stronger magnet than rev-vdW-DF2 does (0.81 μB an atom against 0.65), and can stand apart on it: counted from CH₄ and H₂, it puts a C atom 0.48 eV higher, against at most 0.13 on the pure metals without spin.", "method": "Plane-wave PAW DFT. rev-vdW-DF2 made the structures and vibrations, from starts that learned potentials proposed, and r²SCAN+rVV10, optB88-vdW and RPBE are single points on those structures. optB88-vdW is close kin to rev-vdW-DF2, so their agreement shows little, and RPBE has no dispersion, so it binds large fragments too weakly. A star marks what is adsorbed. Each fragment is alone in its cell on a clean face, where a film that grows is crowded and rough. Energies are electronic, with no zero-point energy unless they say so. The slab is Ni64, with its lowest 32 atoms held, in a cell of 0.85 nm² by 25 Å, with a dipole correction. Its k-mesh is 2×2 shifted for structures and 3×3 shifted for energies, which are extrapolated from a Gaussian smearing of 0.2 eV. Each energy had a search for lower electronic states. rev-vdW-DF2's also tested for a magnet, and the other methods have spin only where it found one. Free molecules and solids were relaxed in rev-vdW-DF2 too, in cells and meshes of their own, and each method has one cutoff for them and the slab. Atoms count as bonded within 1.22 times the sum of their covalent radii plus 0.1 Å, and hollows of different stacking aren't told apart. Wavenumbers are with the slab held still, so by the reduced mass the stretch of a bond to one of its atoms is too low, by up to about half where that atom is much the lighter.", "search": "The learned potential PET-MAD relaxed 112 starts, which were made by docking it at random sites. It then tried 96 changes to the lowest. Another learned potential relaxed 144 more starts. DFT relaxed 5 of the proposed structures.", "known_errors": ["Against 9 binding energies of H, O and small molecules on Ru, Rh and Ir, derived from measurements, the mean absolute error was 0.33 eV (29% of the mean size) in rev-vdW-DF2, 0.49 (43%) in r²SCAN+rVV10, 0.33 (29%) in optB88-vdW and 0.29 (25%) in RPBE. In rev-vdW-DF2, all of them were too strong. RPBE's error is mostly that of NH₃ and two alkanes, which it binds too weakly or not at all. In rev-vdW-DF2, 7 differences between them of over 0.2 eV (0.61 on average) were 25% off, and 100% had the right sign. So rev-vdW-DF2 missed our pass mark (0.2 eV and 25%, with differences under 50% off and 85% right in sign). Trends between faces are barely tested. No measured case had a halogen, a precursor or a large ligand, or was on Mo or a compound.", "In all 26 whole reactions that were checked against tabulated enthalpies (of metal halides, carbonyls and RuO₄), all four methods put the way from the gaseous precursor to the film too far uphill, by a mean 1.6 to 1.9 eV a molecule (47% to 57% of the mean size). Their spread doesn't show this error, and how it's shared among the steps is unknown.", "A random 75 early fragments were searched again, about three times as hard and from another seed. In rev-vdW-DF2 that found a state over 0.1 eV lower (3% of a mean formation energy) in 6 of them, by at most 0.8 eV. The larger ones among them had had about 50 to 65 starts on PET-MAD, where later ones have 112."], "formation_energy_eV": {"reaction": "Al(solid) + 5 CH4(g) + H2O(g) + NH3(g) → Al(dmap)* + 6.5 H2(g)", "rev-vdW-DF2": 1.29, "r²SCAN+rVV10": 1.86, "optB88-vdW": 1.01, "RPBE": 3.56, "range": "2.55 eV, 132% of their mean size (0.85 eV without RPBE)", "signs": "agree"}, "in_rev-vdW-DF2": {"bonded": "Al to 3 Ni", "bonds_to_the_slab_Å": {"Al1–Ni(s)": [2.37, 2.4, 2.49]}, "own_bonds_Å": {"C2–C6": 1.52, "Al1–O8": 1.75, "C6–O8": 1.41, "C6–C9": 1.53, "Al1–N12": 2.11, "C9–N12": 1.49, "N12–C13": 1.48, "N12–C17": 1.49}, "bader_charge_e": 1.1, "bader_charges_e": {"Al1": 1.97, "C2": 0.03, "C6": 0.56, "O8": -1.32, "C9": 0.28, "N12": -1.12, "C13": 0.28, "C17": 0.27}, "work_function_eV": {"clean": 5.33, "with_it": 3.55}, "d_band_centre_of_the_bonded_atoms_when_clean_eV": -1.46, "moment_of_the_cell_μB": {"clean": 41.45, "with_it": 40.44}, "largest_move_of_a_slab_atom_Å": 0.03, "wavenumbers_cm-1": "42 47 55 73 83 126 141 152 221 235 246 256 274 298 343 396 439 469 488 547 695 815 857 913 937 983 1000 1064 1080 1088 1119 1163 1169 1225 1254 1292 1316 1346 1353 1386 1410 1419 1426 1430 1441 1443 1449 1451 2837 2894 2910 2915 2941 2958 2971 2990 3006 3021 3027 3028", "structure_Å": "Al1 0.00 0.00 1.96; C2 -1.07 1.49 5.47; H3 -0.89 2.57 5.41; H4 -2.10 1.29 5.11; H5 -0.99 1.17 6.52; C6 -0.07 0.75 4.59; H7 0.95 0.99 4.95; O8 -0.20 1.17 3.24; C9 -0.29 -0.76 4.64; H10 -1.37 -0.97 4.52; H11 0.05 -1.21 5.58; N12 0.39 -1.41 3.48; C13 -0.11 -2.78 3.29; H14 0.10 -3.39 4.19; H15 0.40 -3.24 2.43; H16 -1.19 -2.77 3.09; C17 1.86 -1.44 3.68; H18 2.11 -2.03 4.58; H19 2.33 -1.90 2.80; H20 2.26 -0.42 3.80; Ni(s) -1.23 -0.63 0.03; Ni(s) 1.27 -0.62 0.02; Ni(s) 0.03 1.53 -0.01"}, "run_times": ["a search for a fragment's poses with the learned potential PET-MAD (84 atoms): 704 s on 16 vCPUs (Intel Xeon).", "relaxations with a learned potential, and not DFT (84 atoms): 42 s on one shared H100.", "rev-vdW-DF2 relaxation of a slab, 6 runs (64 to 84 atoms): 78 to 1,565 s each on 16 vCPUs (AMD EPYC, Intel Xeon).", "rev-vdW-DF2 single point on a slab, with a search for lower electronic states, 3 runs (64 to 84 atoms): 123 to 248 s each on 16 vCPUs (AMD EPYC, Intel Xeon).", "r²SCAN+rVV10 single point on a slab, with a search for lower electronic states, 2 runs (64 to 84 atoms): 859 to 1,400 s each on 16 vCPUs (AMD EPYC, Intel Xeon).", "optB88-vdW single point on a slab, with a search for lower electronic states, 2 runs (64 to 84 atoms): 188 to 463 s each on 16 vCPUs (AMD EPYC, Intel Xeon).", "RPBE single point on a slab, with a search for lower electronic states, 2 runs (64 to 84 atoms): 187 to 520 s each on 16 vCPUs (Intel Xeon).", "rev-vdW-DF2 force constants of an adsorbate by finite differences in the DFT code, 4 runs (84 atoms): 716 to 1,077 s each on 16 vCPUs (AMD EPYC, Intel Xeon)."]}